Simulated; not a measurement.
{"formula": "ScMgZr2N", "space_group": "P4/mmm", "property": "electric field gradients and quadrupole couplings", "method": {"name": "r²SCAN", "program": "dft", "known_error": "In our tests on 74 crystals, 83 quadrupole couplings of various elements lay typically 10% from the measured ones, and within 25% four times in five, though small ones can be far off."}, "notes": ["The gradients are for atoms at rest. Vzz is the tensor's principal value of largest size. A coupling is the size of eQVzz/h, for the isotope's tabulated quadrupole moment Q (Stone, IAEA, INDC(NDS)-0833, 2021)."], "caution": "Some of these results are doubtful; see the notes after them.", "structure": {"cell": {"a": 4.52, "c": 4.484}, "sites": [["Sc", "1a", 0, 0, 0], ["Mg", "1c", 0.5, 0.5, 0], ["Zr", "2e", 0, 0.5, 0.5], ["N", "1b", 0, 0, 0.5]], "relaxed_in": "r²SCAN", "starting_structure": "a calculated one from the Alexandria database"}, "values": {"sites": {"Sc": {"Vzz_1e21_V_per_m2": -5.64, "asymmetry": 0.0, "Vzz_axis": "along c (towards a neighbouring N)", "isotope": "45Sc", "quadrupole_coupling_size_MHz": 30.0, "highest_NQR_line_MHz": 6.43}, "Mg": {"Vzz_1e21_V_per_m2": -0.12, "asymmetry": 0.0, "isotope": "25Mg", "quadrupole_coupling_size_MHz": 0.601, "highest_NQR_line_MHz": 0.18}, "Zr": {"Vzz_1e21_V_per_m2": -15.3, "asymmetry": 0.35, "isotope": "91Zr", "quadrupole_coupling_size_MHz": 65.2, "highest_NQR_line_MHz": 19.1}, "N": {"Vzz_1e21_V_per_m2": 0.88, "asymmetry": 0.0, "isotope": "14N", "quadrupole_coupling_size_MHz": 0.433, "highest_NQR_line_MHz": 0.325}}}, "ground_state": {"method": "r²SCAN", "program": "dft", "energy_above_hull_meV_per_atom": 41, "magnetic_order": "none"}, "notes_on_the_results": {"notes": ["At Mg, Zr and N, a coarser mesh of k-points may change the gradient by up to a quarter, or by 0.04 × 10²¹ V/m² where it is small."]}, "run_times": {"this_property": ["r²SCAN single point with electric field gradients, 2 runs (5 atoms): 15 s (2,016 k-points) and 24 s (4,312 k-points) on 4 vCPUs (AMD EPYC)."]}}